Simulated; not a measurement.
{"series": "SiH3Cl* → SiH2Cl* + H* on NiSi(111)", "what_changes": "the layer that covers the face", "about": "These values are gathered from the members' own records, and the series may have further members that aren't given here. A pair of members is compared in the methods that have both. The methods disagree on it if two put it in opposite orders, each by more than any stated margin, and it's otherwise too close to tell if one is within that margin. Signs are counted likewise. A percentage is null where the mean size is within the margin. Agreement between methods doesn't show that they're right.", "quantities": [{"quantity": "the top above the free molecule, in eV", "methods_and_checks": ["Plane-wave PAW DFT. rev-vdW-DF2 made the structures and vibrations, from starts that learned potentials proposed, and r²SCAN+rVV10, optB88-vdW and RPBE are single points on those structures. optB88-vdW is close kin to rev-vdW-DF2, so their agreement shows little. RPBE has no dispersion, so it binds large fragments too weakly, to the slab and to each other. A star marks what is adsorbed. Energies are electronic, with no zero-point energy unless they say so. PET-MAD ran with D3 dispersion. A covered cell keeps its whole layer, and no barrier to getting through that is counted. Against 15 barriers of small molecules on Ru, Rh, Ir and NiAl, derived from measurements (three are those of functionals that match molecular beams, one of them RPBE), the mean absolute error was 0.41 eV (46% of the mean size) in rev-vdW-DF2, 0.50 (55%) in r²SCAN+rVV10, 0.35 (39%) in optB88-vdW and 0.16 (18%) in RPBE. On average rev-vdW-DF2 put the 7 from the gas 0.56 eV (77%) too low, the 5 splittings on the surface 0.29 eV (31%) too low and the 3 recombinations 0.28 eV (22%) too high. In rev-vdW-DF2, 29 differences between them of over 0.2 eV (0.87 on average) were 58% off, and 86% had the right sign. So rev-vdW-DF2 missed our pass mark (0.2 eV and 25%, with differences under 50% off and 85% right in sign). RPBE met it. Trends between faces are barely tested. No measured case had a halogen, a precursor or a large ligand, or was on Mo or a silicide. That check is of clean faces. Among spectators only two values were checked, water's binding among O on Ru and CO's barrier to burning among O on Rh (with 0.44 of a layer, against the measured 0.5), and the mean absolute error was 0.18 eV (20% of the mean size) in rev-vdW-DF2, 0.33 (37%) in r²SCAN+rVV10, 0.18 (21%) in optB88-vdW and 0.27 (30%) in RPBE. These are too few for a pass."], "members": [{"member": "none", "note": "The saddle's mode hardly changes the reacting Si–H distance, so it's mainly another motion, such as a turn, a slide or an approach to the slab.", "rev-vdW-DF2": -0.18, "r²SCAN+rVV10": -0.23, "optB88-vdW": -0.19, "RPBE": 0.45}, {"member": "iPr-dad*, 1 in the cell, or 0.6 a nm² (iPr-dad is 1,4-diisopropyl-1,4-diazabutadiene, C8H16N2)", "note": "On the lowest proposed path DFT found no saddle, and its start relaxed straight to the products. Its own record lists doubts.", "r²SCAN+rVV10": -0.67, "optB88-vdW": -0.49, "RPBE": 0.24}, {"member": "iPr-amd*, 2 in the cell, or 1.3 a nm² (iPr-amd is N,N'-diisopropylacetamidinate, C8H17N2)", "note": "On the lowest proposed path DFT found no saddle, and its start relaxed straight to the products. Its own record lists doubts.", "rev-vdW-DF2": -0.31, "r²SCAN+rVV10": -0.57, "optB88-vdW": -0.29, "RPBE": 1.16}, {"member": "CH2CHCH2*, 2 in the cell, or 1.7 a nm²", "note": "Its own record lists doubts.", "rev-vdW-DF2": -0.5, "r²SCAN+rVV10": -0.62, "optB88-vdW": -0.43, "RPBE": 0.26}, {"member": "(Cp)*, 3 in the cell, or 1.9 a nm² (Cp is cyclopentadienyl, C5H5)", "note": "Its own record lists doubts.", "rev-vdW-DF2": -0.25, "r²SCAN+rVV10": -0.48, "optB88-vdW": -0.19, "RPBE": 0.37}, {"member": "(EtCp)*, 3 in the cell, or 1.9 a nm² (EtCp is ethylcyclopentadienyl, C7H9)", "note": "On the lowest proposed path DFT found no saddle, and its start relaxed straight to the products. Its own record lists doubts.", "rev-vdW-DF2": -0.39, "r²SCAN+rVV10": -0.51, "optB88-vdW": -0.32, "RPBE": 0.32}, {"member": "Me-amd*, 3 in the cell, or 1.9 a nm² (Me-amd is N,N'-dimethylacetamidinate, C4H9N2)", "note": "Its own record lists doubts. ", "rev-vdW-DF2": -0.35, "r²SCAN+rVV10": -0.38, "optB88-vdW": -0.34, "RPBE": 0.12}, {"member": "acac*, 3 in the cell, or 1.9 a nm² (acac is acetylacetonate, C5H7O2)", "note": "Its own record lists doubts.", "rev-vdW-DF2": -0.38, "r²SCAN+rVV10": -0.52, "optB88-vdW": -0.32, "RPBE": 0.5}, {"member": "dmap*, 3 in the cell, or 1.9 a nm² (dmap is 1-dimethylamino-2-propoxide, C5H12NO)", "note": "Its own record lists doubts. ", "rev-vdW-DF2": -0.52, "r²SCAN+rVV10": -0.67, "RPBE": 0.58}, {"member": "PF3*, 3 in the cell, or 2.6 a nm²", "note": "Its own record lists doubts.", "rev-vdW-DF2": 0.14, "r²SCAN+rVV10": 0.06, "optB88-vdW": 0.09, "RPBE": 1.09}, {"member": "Si*, 3 in the cell, or 2.6 a nm²", "rev-vdW-DF2": -0.05, "r²SCAN+rVV10": -0.05, "optB88-vdW": -0.03, "RPBE": 0.66}, {"member": "Cl*, 8 in the cell, or 6.9 a nm²", "note": "Its own record lists doubts.", "rev-vdW-DF2": 0.25, "r²SCAN+rVV10": 0.19, "optB88-vdW": 0.32, "RPBE": 1.37}, {"member": "Ni*, 9 in the cell, or 7.8 a nm²", "note": "The saddle's mode hardly changes the reacting Si–H distance, so it's mainly another motion, such as a turn, a slide or an approach to the slab. Its own record lists doubts.", "rev-vdW-DF2": -1.5, "r²SCAN+rVV10": -1.91, "optB88-vdW": -1.33, "RPBE": -0.54}, {"member": "CO*, 10 in the cell, or 8.6 a nm²", "note": "Its own record lists doubts.", "rev-vdW-DF2": 0.61, "r²SCAN+rVV10": 0.57, "optB88-vdW": 0.61, "RPBE": 1.76}]}]}